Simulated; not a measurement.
{"property": "core-level binding energies and their shifts (XPS)", "surface": "bare Ru(0001)", "species": "HfF4 (hafnium tetrafluoride), adsorbed whole. Its Hf is bonded to 1 Ru of the surface; 3 of its F are each bonded to 1 Ru of the surface.", "structure_from": "r²SCAN+rVV10 in our DFT code relaxed it, after a search with a learned potential. It's the lowest structure found in which the adsorbate stays whole, and its reactions, which may lead lower, weren't searched for. In that functional it lies at -1.47 eV from the clean slab and the free adsorbate.", "series": ["Core levels after adsorption of compounds of Hf on bare Ru(0001), changing the ligands", "Core levels after adsorption of the compounds MF4 on bare Ru(0001), changing the central atom M", "Core levels after adsorption of HfF4 on the close-packed faces of bare metals, changing the metal", "Core levels after adsorption of HfF4 on the metals, nitrides and oxides that meet in selective deposition, changing the surface", "Core levels after adsorption of HfF4 on Ru(0001), changing how the surface is ended"], "slab": "The slab was cut from the bulk crystal, with 4 atomic layers. The lowest 2 are held at the bulk's places. Here its cell has 64 Ru, Hf and 4 F in all, on 1.01 nm², which makes 0.99 of the added species per nm².", "definition": "A binding energy is the energy that takes one electron out of that atom's core shell, with the other electrons relaxed and the nuclei held, as in the main line of an X-ray photoelectron spectrum (XPS). It counts from the Fermi level. For a shift from a gas, the clean face's work function is added. A shift is this line less the other, so that a positive one is a higher binding energy. Its initial-state part is the change in the depth of the shell's Kohn–Sham level without a hole, and its final-state part is the rest, which is negative where the hole is better screened. Satellites, multiplets and vibrations are left out.", "method": "Plane-wave PAW DFT in VASP 6.6.1, in r²SCAN, RPBE and PBEsol, all on that one structure, with a cutoff of 450 eV, real-space projectors, Gaussian smearing of 0.15 eV, a shifted 3×3 mesh, and the Coulomb kernel cut off across the vacuum. The PAW files are Ru, Hf_sv_GW and F. Each energy is the difference of two self-consistent total energies, with and without the hole (ΔSCF). The hole is spherical and has no spin, and the rest of the core is frozen. The runs have no spin. The electron goes to the Fermi level. Our own classical correction, for a charge and its mirror image with the calculated dipole, takes out the repulsion of the hole's periodic images. Charges are Bader's, from critic2, and count the hole's own. They're only a rough guide to a shift, since a hole makes its atom's basin swell, and the border between two atoms of one element moves easily. So a species' gain of Bader electrons overstates what the hole draws from the slab, most of all where its atom is bonded to the surface. A bond here is a distance within about 0.4 Å of the sum of two covalent radii.", "scale": "The calculation gives only differences, so each functional is made to match one measured line of each element, which no shift depends on: Hf 4f7/2 at 14.2 eV from the Fermi level in hafnium (as given by the X-Ray Data Booklet); F 1s at 694.31 eV in HF gas (as given by Beach, 1985); Ru 3d5/2 at 280 eV from the Fermi level in ruthenium (as given by the X-Ray Data Booklet).", "known_errors": "Our lab check was on faces of metals, clean and with atoms or small molecules. r²SCAN missed 19 measured shifts of the substrate's own top atoms by 0.07 eV on average, or 20% of their mean size (RPBE by 0.06 eV and PBEsol by 0.06 eV), and by 0.1 at most, and had the right sign in 15 of the 15 of 0.2 eV or more. It missed 34 binding energies by 0.20 eV on average, or 0.05% (RPBE by 0.26 eV and PBEsol by 0.27 eV), and by 0.7 at most. In a change of those from one species or surface to another it missed by 0.29 eV, or 23% of the changes' mean size. That met our own marks. It had no case like this one, with such a species on this sort of substrate, so these values' errors may be larger. A transition metal's own line in a compound is less sure: r²SCAN missed 6 measured shifts of Ti, Cr, Fe and Co between gases by 0.45 eV on average, or 18% (HSE06 by 0.30 eV). The scale of Hf is set in a metallic crystal, and carries over to other materials less well. On such scales r²SCAN's binding energies of gases were off from measurements by -0.1 to +0.1 eV for Sn, -1.2 to -0.3 eV for Ti, -1.1 to -0.3 eV for Cr, +0.3 to +0.4 eV for Fe and +0.2 to +0.9 eV for Co (at most 0.3%), and no other element was tested. A distance between such a line and another element's has that error too, and shifts between like compounds should be surer. On the molecules by which we chose the PAW files, r²SCAN's shifts differed on average from those of all-electron PySCF, whose whole core relaxes, by 0.04 eV for Hf (2%; 3 molecules; 0.25 eV in the final-state part alone), 0.03 eV for F (3%; 8 molecules; 0.01 eV in the final-state part alone) and 0.34 eV for Ru (5%; 3 molecules; 0.07 eV in the final-state part alone). In tests on Al, Cu or Ru, a line moved by 0.02 eV on average and 0.07 at most with the holes twice as far apart, at the same coverage (6 holes, in PBEsol); by 0.01 eV on average and 0.02 at most with a finer k-mesh (6 holes, in PBEsol); by 0.04 eV on average and 0.14 at most with a cutoff of 600 eV and exact projectors (6 holes, in r²SCAN). At the top of a tall species the holes' distance moved one by 0.11 eV. No thicker slab of a metal was tested. No shift of a surface species from a free molecule was checked against measurements, and such a one also has the error of the face's vacuum level. The lines are for this coverage, and include the field of the species in the other cells. In three PBEsol tests outside metals, a quarter of the coverage moved a line by 0.14 to 0.37 eV, or 14 to 27% of the species' change to the vacuum level. A line also depends on its structure: bonds 0.02 Å shorter moved one molecule's Hf 4f by 0.22 eV.", "substrate": {"about": "Its own lines are of a hole in a supercell of 96 atoms of the bulk crystal, at the slab's calculated lattice. The scales' crystals have lattices of their own, so even a pure metal's line can differ a little from the one that sets its scale.", "binding_energy_eV": {"Ru 3d5/2": {"r²SCAN": 279.99, "RPBE": 280.0, "PBEsol": 279.99}}, "clean_face's_work_function_eV": {"r²SCAN": 5.05, "RPBE": 4.87, "PBEsol": 5.17}, "work_function_with_the_species_in_r²SCAN_eV": 5.45}, "lines": [{"line": "Hf 4f7/2", "atom": "Hf1", "which_is": "Hf in HfF4, bonded to 4 F, and to Ru of the surface", "atoms_like_it_with_itself": 1, "bond_lengths_ang": {"F": [1.9, 2.01, 2.03, 2.03], "surface Ru": [2.64]}, "height_over_the_clean_face's_outermost_heavy_atom_ang": 2.4, "binding_energy_eV": {"r²SCAN": 15.79, "RPBE": 15.67, "PBEsol": 15.57}, "shifts": [{"from": "free HfF4's Hf bonded to 4 F", "eV": {"r²SCAN": -4.37, "RPBE": -4.27, "PBEsol": -4.11}, "initial-state_part_in_r²SCAN_eV": -0.58, "final-state_part_in_r²SCAN_eV": -3.79}], "in_r²SCAN": {"bader_charge_without_and_with_the_hole_e": [2.42, 2.25], "species'_gain_of_bader_electrons_with_the_hole": 1.0, "correction_for_the_hole's_images_already_included_eV": -0.01}}, {"line": "F 1s", "atom": "F2", "which_is": "F in HfF4, bonded to Hf, and to Ru of the surface", "atoms_like_it_with_itself": 3, "bond_lengths_ang": {"Hf": [2.03], "surface Ru": [2.24]}, "height_over_the_clean_face's_outermost_heavy_atom_ang": 2.3, "binding_energy_eV": {"r²SCAN": 684.05, "RPBE": 683.99, "PBEsol": 684.06}, "shifts": [{"from": "free HfF4's F bonded to Hf", "eV": {"r²SCAN": -3.5, "RPBE": -3.57, "PBEsol": -3.39}, "initial-state_part_in_r²SCAN_eV": -0.4, "final-state_part_in_r²SCAN_eV": -3.1}], "in_r²SCAN": {"bader_charge_without_and_with_the_hole_e": [-0.72, -0.03], "species'_gain_of_bader_electrons_with_the_hole": 0.47, "range_of_the_like_atoms'_initial-state_shifts_from_this_one_eV": [-0.01, 0.35], "correction_for_the_hole's_images_already_included_eV": -0.02}}, {"line": "F 1s", "atom": "F3", "which_is": "F in HfF4, bonded to Hf", "atoms_like_it_with_itself": 1, "bond_lengths_ang": {"Hf": [1.9]}, "height_over_the_clean_face's_outermost_heavy_atom_ang": 3.9, "binding_energy_eV": {"r²SCAN": 684.33, "RPBE": 684.34, "PBEsol": 684.32}, "shifts": [{"from": "free HfF4's F bonded to Hf", "eV": {"r²SCAN": -3.22, "RPBE": -3.22, "PBEsol": -3.12}, "initial-state_part_in_r²SCAN_eV": -0.9, "final-state_part_in_r²SCAN_eV": -2.32}], "in_r²SCAN": {"bader_charge_without_and_with_the_hole_e": [-0.69, 0.02], "species'_gain_of_bader_electrons_with_the_hole": 0.63, "correction_for_the_hole's_images_already_included_eV": -0.15}}, {"line": "Ru 3d5/2", "atom": "Ru4", "which_is": "surface Ru bonded to 9 Ru, and to F of the species", "atoms_like_it_with_itself": 3, "bond_lengths_ang": {"Ru": "2.60 to 2.74", "species F": [2.24]}, "height_over_the_clean_face's_outermost_heavy_atom_ang": 0.0, "binding_energy_eV": {"r²SCAN": 279.82, "RPBE": 279.82, "PBEsol": 279.85}, "shifts": [{"from": "the substrate's own line", "eV": {"r²SCAN": -0.17, "RPBE": -0.18, "PBEsol": -0.15}, "initial-state_part_in_r²SCAN_eV": -0.1, "final-state_part_in_r²SCAN_eV": -0.07}], "in_r²SCAN": {"bader_charge_without_and_with_the_hole_e": [0.14, -0.14], "range_of_the_like_atoms'_initial-state_shifts_from_this_one_eV": [-0.05, 0.01], "correction_for_the_hole's_images_already_included_eV": 0.0}}, {"line": "Ru 3d5/2", "atom": "Ru5", "which_is": "surface Ru bonded to 9 Ru, and to Hf of the species", "atoms_like_it_with_itself": 1, "bond_lengths_ang": {"Ru": "2.55 to 2.84", "species Hf": [2.64]}, "height_over_the_clean_face's_outermost_heavy_atom_ang": 0.0, "binding_energy_eV": {"r²SCAN": 279.5, "RPBE": 279.51, "PBEsol": 279.51}, "shifts": [{"from": "the substrate's own line", "eV": {"r²SCAN": -0.49, "RPBE": -0.48, "PBEsol": -0.48}, "initial-state_part_in_r²SCAN_eV": -0.54, "final-state_part_in_r²SCAN_eV": 0.05}], "in_r²SCAN": {"bader_charge_without_and_with_the_hole_e": [-0.4, -0.66], "correction_for_the_hole's_images_already_included_eV": 0.0}}], "agreement_of_the_functionals": {"shifts_whose_sign_they_agree_on": 5, "shifts_whose_sign_they_disagree_on": 0, "their_mean_span": "0.12 eV, or 5% of the shifts' mean size"}, "clean_face's_top_atoms'_binding_energies_in_r²SCAN_eV": ["Ru bonded to 9 Ru, 0.0 Å deep: 279.65", "Ru bonded to 12 Ru, 2.0 Å deep: 280.16"], "structure": {"about": "In Å, with z along the outward normal. The atoms with lines are numbered, and the rest of the species and the slab's nearest atoms follow.", "cell_ang": [[10.788, 0.0, 0.0], [-5.394, 9.343, 0.0], [0.0, 0.0, 21.0]], "atoms": ["Hf1 0.00 0.00 0.00", "F2 -0.29 2.01 -0.13", "F3 1.19 0.00 1.48", "Ru4 -0.41 -2.33 -2.36", "Ru5 0.99 0.00 -2.45", "F -2.00 0.00 -0.22", "F -0.30 -2.00 -0.14", "Ru -1.85 0.00 -2.41", "Ru -0.41 2.33 -2.35", "Ru 2.29 0.79 -4.50", "Ru 0.92 -1.56 -4.47", "Ru -0.43 0.78 -4.45", "Ru -1.77 -1.57 -4.44", "Ru -0.42 -3.89 -4.45", "Ru 3.61 0.00 -2.41", "Ru 2.29 -2.33 -2.41", "Ru 2.29 2.34 -2.42", "Ru 0.93 -4.68 -2.41", "Ru -1.78 -4.68 -2.41", "Ru -3.15 -2.36 -2.41", "Ru -4.50 0.01 -2.42", "Ru 2.24 -6.98 -2.41"]}, "run_times": ["the ground state of a slab in VASP, in PBEsol and then RPBE and then r²SCAN (69 atoms): 1,441 s on 16 vCPUs (AMD EPYC).", "a core hole of a slab in VASP, in PBEsol and then RPBE and then r²SCAN, 5 runs (69 atoms): 1,295 to 1,807 s each on 16 vCPUs (AMD EPYC, Intel Xeon)."]}